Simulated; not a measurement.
{"formula": "Li8PbO6", "space_group": "R-3", "property": "point defect", "of": {"defect": "Sm on Pb's site"}, "method": {"name": "HSE06 supercell at one k-point, with the atoms held where r²SCAN left them after a search in PBEsol, and corrected for its size, with the 4f electrons of Sm held in the core, as many as Sm³⁺ has", "program": "VASP 6.6.1, with our DFT code for the band gap and the permittivities, and pydefect 0.10.1 for the correction", "known_error": "This sort of defect wasn't checked systematically, but donors' levels deeper than 0.1 eV were 0.3 eV from measured ones on average, and anion vacancies' 0.5 eV; any level at which the 4f shell of Sm gains or loses an electron is missing, and so is any charge that needs one; it binds localised holes less deeply than our study in r²SCAN, by up to 2 eV in the widest gaps."}, "notes": ["Charges from +3 to −1 were calculated, in a supercell of 90 atoms whose images lie 9.9 Å apart. There, at one mean-value k-point, away from Γ, VASP relaxed 17 defect structures with PBEsol, and then, with r²SCAN, the best at each charge that the defect held. A relaxation stops, often at its first step in the second functional, once it is predicted to gain under 4 meV more in the first or 8 meV in the second, and that gain is counted. One that runs out of steps may have up to 50 meV left. The size correction (after Kumagai and Oba) uses a static permittivity of 11.9 to 12.2 by axis.", "The 4f electrons of Sm are held in the core, so any band edge, level or trapping that they would bring is left out.", "This Sm has no valence electron left to give once the defect's charge is −1, so at +1 the further holes are on the host's atoms. Only the nearest neighbours are listed, so longer bonds may be left out.", "The remaining notes are on the crystal's structure and ground state.", "The gap in r²SCAN is typically 20 to 30% too narrow, by our tests."], "caution": "Some of these results are doubtful; see the notes after them.", "structure": {"cell": {"a": 5.521, "c": 15.626}, "sites": [["Li", "6c", 0, 0, 0.3491], ["Li", "18f", 0.0199, 0.3712, 0.8787], ["Pb", "3a", 0, 0, 0], ["O", "18f", 0.0083, 0.3559, 0.7507]], "relaxed_in": "r²SCAN", "starting_structure": "a measured one from the Crystallography Open Database"}, "values": {"host_band_gap_eV": 4.08, "stable_charges": [1, 0, -1], "further_charges_may_be_stable": true, "transition_levels": [{"charges": "+1/0", "above_valence_band_eV": 0.55, "below_conduction_band_eV": 3.53}, {"charges": "0/-1", "above_valence_band_eV": 0.79, "below_conduction_band_eV": 3.3}]}, "ground_state": {"method": "r²SCAN", "program": "our DFT code", "energy_above_hull_meV_per_atom": 0, "magnetic_order": "none"}, "notes_on_the_results": {"notes": ["VASP then ran HSE06 on four of the defect's structures and on the perfect cell, with the atoms held. Those are the states that were stable in r²SCAN or might become so, and the hybrid hasn't tested any other charge. The valence-band top is the perfect cell's highest level, moved by r²SCAN's step from its k-point to the true top, and the gap of 4.1 eV is HSE06's by our DFT code. These values leave out spin–orbit coupling, which widens the ground state's gap by 0.02 eV.", "As the Fermi level rises through the gap, the defect's charge goes from +1 to 0, then −1. (+1/0) lies 0.55 eV above the valence-band top and 3.53 eV below the conduction-band bottom. (0/−1) lies 0.79 eV above the valence-band top and 3.30 eV below the conduction-band bottom.", "Counting from the valence-band top, the study from r²SCAN's energies, in the same gap, has (0/−1) at 1.47 eV. That study's energy at a charge of 0 isn't plain r²SCAN's, whose self-interaction tends to spread a carrier. The trapped hole's energy is taken from its orbital, as calculated in the same structure without that carrier.", "At a charge of −1, it has 6 O at 2.29 Å and 6 Li at 2.77 Å, where Pb had 6 O at 2.19 Å and 6 Li at 2.75 Å. At a charge of 0, with one unpaired electron and 81% of the atoms' spin on two O, it has 6 O at 2.23 to 2.29 Å, where Pb had 6 O at 2.19 Å. At a charge of +1, it has 6 O at 2.19 to 2.34 Å and 1 Li at 2.65 Å, where Pb had 6 O at 2.19 Å and 1 Li at 2.75 Å, and lies 0.3 Å off the site, and 2 O atoms have moved 0.9 Å off their sites, and two O have formed a bond of 1.55 Å.", "With self-interaction taken out, the study in r²SCAN traps a hole 1.47 eV from the valence-band top, at a charge of 0. Methods can differ by half an eV or more on such a carrier, even on one structure.", "No starting structure put a second hole into the first one's distortion, so a state with two may lie lower than any here, which would deepen its level or add one.", "In the study in r²SCAN, the last hole at a charge of +1 is bound hardly more deeply, if at all, than one that traps itself in the perfect crystal, which gains 0.64 eV with its self-interaction avoided. So it may belong or pass to the host, and that charge may not be stable. In such a compound of Pb, HSE06's gap may be too wide as well as too narrow, and the levels' depths err with it."]}, "run_times": {"this_property": ["Our DFT code, r²SCAN single point (15 atoms, 4×4×4 k-mesh): 6 s on 4 vCPUs (AMD EPYC).", "Our DFT code, HSE06 single point with band energies (15 atoms, 50 k-points, bands at 2 k-points): 29 s on 16 vCPUs (AMD EPYC).", "Our DFT code, r²SCAN single point with band energies (15 atoms, 196 k-points, bands at 4 k-points): 7 s on 4 vCPUs (AMD EPYC).", "Our DFT code, r²SCAN DFPT Γ-point phonons, permittivity and Born charges with their ground state (15 atoms, 4×4×4 k-mesh, further k-points of its own for the field's response): 15 s on 16 vCPUs (AMD EPYC).", "pydefect, finite-size charge corrections, 23 runs: 2 to 4 s each on 4 vCPUs, summing to 52 s.", "Its runs, timed or not, include those on the perfect crystal, and the semilocal search for the defect's structures."]}}